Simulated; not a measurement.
{"formula": "AgAuGa2O4", "space_group": "P-6m2", "property": "Raman spectrum", "method": {"name": "harmonic modes at Γ, from force constants, Born charges and Raman tensors by perturbation theory in r²SCAN, with Placzek's formula for a powder's areas at 532 nm and 300 K, off resonance", "program": "The DFT code, with our own scripts for the modes, their symmetries and their areas", "known_error": "In our tests on 40 insulators, half of 110 measured Raman lines were met within 1.4%, and nine in ten within 7%."}, "notes": ["Strongest means of largest area. Widths aren't calculated, and a narrow line may stand taller.", "Only a few kinds of bond are examined in naming a mode's motion, so it may also stretch others.", "Polar modes are given at their transverse frequencies, with only the Raman area that is scattered within about 15 cm⁻¹ of those. Their longitudinal and oblique waves scatter at other frequencies, and are left out of the lines, the total and the shares.", "Stability away from Γ wasn't calculated.", "The remaining notes are on the crystal's structure and ground state.", "r²SCAN puts Cu's and Ag's filled d levels too high, so such a compound's gap is typically 0.8 to 1.5 eV too narrow, and can close."], "caution": "Some of these results are doubtful; see the notes after them.", "structure": {"cell": {"a": 2.993, "c": 12.372}, "sites": [["Ag", "1a", 0, 0, 0], ["Au", "1d", "1/3", "2/3", 0.5], ["Ga", "2i", "2/3", "1/3", 0.2507], ["O", "2g", 0, 0, 0.1699], ["O", "2h", "1/3", "2/3", 0.3308]], "relaxed_in": "r²SCAN", "starting_structure": "a calculated one from the Open Quantum Materials Database"}, "values": {"lines_allowed_by_symmetry": 10, "strongest_line_cm-1": null, "strongest_line_percent_of_area": null, "strongest_line_efficiency_1e-9_per_cm_per_sr": null, "total_efficiency_1e-9_per_cm_per_sr": null, "lines": [{"frequency_cm-1": 41, "symmetry": "E″", "area_percent_of_strongest": null, "kinetic_energy_and_motion": "Ga 71%, O 29%"}, {"frequency_cm-1": 58, "symmetry": "E′", "area_percent_of_strongest": null, "kinetic_energy_and_motion": "Ag 67%, Au 33%"}, {"frequency_cm-1": 91, "symmetry": "E′", "area_percent_of_strongest": null, "kinetic_energy_and_motion": "Ga 47%, Au 28%"}, {"frequency_cm-1": 210, "symmetry": "A1′", "area_percent_of_strongest": null, "kinetic_energy_and_motion": "Ga 83%, O 17%"}, {"frequency_cm-1": 354, "symmetry": "E″", "area_percent_of_strongest": null, "kinetic_energy_and_motion": "O 80%, Ga 20%; stretches Ga–O"}, {"frequency_cm-1": 364, "symmetry": "E′", "area_percent_of_strongest": null, "kinetic_energy_and_motion": "O 83%, Ga 17%; stretches Ga–O"}, {"frequency_cm-1": 368, "symmetry": "E″", "area_percent_of_strongest": null, "kinetic_energy_and_motion": "O 90%; stretches Ga–O"}, {"frequency_cm-1": 389, "symmetry": "E′", "area_percent_of_strongest": null, "kinetic_energy_and_motion": "O 91%; stretches Ga–O"}, {"frequency_cm-1": 648, "symmetry": "A1′", "area_percent_of_strongest": null, "kinetic_energy_and_motion": "O 83%, Ga 17%; stretches Ga–O"}, {"frequency_cm-1": 674, "symmetry": "A1′", "area_percent_of_strongest": null, "kinetic_energy_and_motion": "O 100%"}], "optical_modes_by_where_symmetry_allows_them": {"Raman": "3A1′ + 3E″", "infrared": "4A2″", "Raman and infrared": "4E′"}, "mean_electronic_permittivity": null}, "ground_state": {"method": "r²SCAN", "program": "dft", "energy_above_hull_meV_per_atom": 4, "magnetic_order": "none"}, "notes_on_the_results": {"notes": ["In r²SCAN the crystal has almost no gap, so any laser would be in resonance.", "In r²SCAN the gap is only 0.08 eV, under our limit of 0.1 eV, below which the response to a field may not be converged. So the lines' areas, the permittivity and any longitudinal frequency are unsettled, and nothing that rests on them counts as a value.", "Its lines under 50 cm⁻¹ aren't counted among the strongest, in the shares or in the efficiencies. They lie close to the laser's own line, and their areas go nearly as the inverse square of an unsure frequency. As calculated, and in percent of the strongest line above 50 cm⁻¹, the area is 5 at 41 cm⁻¹.", "By the unsettled areas, the line of largest area above 50 cm⁻¹, at 674 cm⁻¹ and of symmetry A1′, has an efficiency of 150 × 10⁻⁹ per cm and steradian, and 49% of the area of all the transverse lines above 50 cm⁻¹. Together, they have 304 × 10⁻⁹ per cm and steradian.", "The line at 648 cm⁻¹ is 92% as strong as the strongest, so a small error could make them change places.", "In the vibration at 674 cm⁻¹, with the largest move of an atom taken as 0.1 Å, the first-order changes of length include +0.04 to +0.05 Å for Ga–O (1.99 to 2.00 Å long), −0.10 Å for Au–O (2.09 Å long) and −0.08 Å for Ag–O (2.10 Å long).", "For the three strongest lines above 50 cm⁻¹ by the unsettled areas, the sites with at least 15% of the kinetic energy are: O2 (59%) and O1 (41%) in the A1′ line at 674 cm⁻¹; O1 (51%), O2 (33%) and Ga (17%) in the A1′ line at 648 cm⁻¹; O2 (85%) in the E″ line at 368 cm⁻¹. An element's sites are numbered in the structure's order.", "With a least direct gap of only 1.83 eV in r²SCAN, the Raman strengths are rough, and in our test a gap of 1.2 eV gave ZnO the wrong strongest line. They grow fast as a gap narrows, so any error in the gap shows in them, and a laser of 2.33 eV that is near the real gap, or above it, gives other strengths, by resonance.", "Spin–orbit coupling, which this spectrum leaves out, closes the crystal's calculated gap, and if it closes the real one these values don't hold."]}, "run_times": {"this_property": ["r²SCAN DFPT Γ-point phonons with their ground state (8 atoms, 1,156 k-points): 6.2 min on 16 vCPUs (AMD EPYC).", "r²SCAN DFPT Γ-point phonons, permittivity and Born charges with their ground state (8 atoms, 243 k-points, further k-points of its own for the field's response): 29 s on 16 vCPUs (AMD EPYC).", "r²SCAN DFPT Raman tensors and χ⁽²⁾ with their ground state (8 atoms, 128 k-points, 363-point k-mesh for the density and further k-points of its own for the field's response): 69 s on 16 vCPUs (AMD EPYC).", "Together these used 2.1 vCPU-hours."]}}